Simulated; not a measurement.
{"material": "A free film of monoclinic (P2₁/c) Hf0.5Zr0.5O2 with (-111) faces, 6 layers of cations thick, at its crystal's own lattice, bare, doped with 1 × (1 Zn for Hf and 1 O vacancy) in the cell", "series": ["A free film of monoclinic (P2₁/c) Hf0.5Zr0.5O2 with (-111) faces, 6 layers of cations thick, at its crystal's own lattice, bare, doped with 1 × (a dopant's neutral group) in the cell. What changes is the dopant.", "A free film of a compound in the phase monoclinic (P2₁/c) with (-111) faces, 6 layers of cations thick, at its crystal's own lattice, bare, doped with 1 × (1 Zn for the host's cation and 1 O vacancy) in the cell. What changes is the compound.", "A free film of Hf0.5Zr0.5O2, 6 layers of cations thick, with 4 in each, at its crystal's own lattice, doped with 1 × (1 Zn for Hf and 1 O vacancy) in the cell. What changes is the phase and its face."], "method": "Plane-wave PAW DFT in VASP 6.6.1, with static nuclei and a 600 eV cutoff, on a neutral periodic film of Zr12Hf11ZnO47 with 14 Å of vacuum and a dipole correction. It was cut from the crystal's r²SCAN+rVV10 structure (indexed on a cell of 5.107, 5.209 and 5.268 Å at 90.0°, 99.2° and 90.0°), with a face of 6.726 × 7.295 Å at 63.6°. Hf and Zr fill alternate planes, which cross the film. Energies are on a 1×2 k-mesh that is shifted off Γ. Levels are on a 2×2 one with Γ, which can miss a band's edge, and so are HSE06's energies, as differences from r²SCAN+rVV10's. One-shot HSE06 is HSE06's energy and levels on r²SCAN+rVV10's orbitals, without self-consistency. There is no vibrational energy, substrate or electrode. The cell has 24 cation sites, 4 in each layer, so the dopants aren't dilute. At each depth the learned potential PET-MAD, with an electrostatic term of ours, searched their sites and surroundings, from the undoped film's r²SCAN+rVV10 structure. The dopants stay in the named layers of cations, or for an anion beside them, and anything that only balances their charge may lie about a layer further. The middle is only 2 layers under a face's, so it isn't the bulk. It is both central layers, which dopants may share, so the sign of the vacuum's step there can depend on which the search took. A dopant may also take a Zr's place, and that Zr then takes a nearby Hf's in its layer. r²SCAN+rVV10 relaxed the lowest few, with every atom free and steps from PET-MAD, and the other functionals' values are single points on the lowest that keeps the phase, or failing that the lowest. For the solution energy the undoped film takes up 1 cation of wurtzite ZnO and gives off 1 cation of monoclinic HfO2. By our own mark, a doped film keeps its phase if the bonds of the half of its cations that lie furthest from the dopants are, as vectors, within 0.16 Å of the undoped film's on average.", "known_errors": ["r²SCAN+rVV10's segregation energies, against 4 estimated from annealed surfaces (Y in ZrO2 and Al2O3, Ca in MgO and Mg in Al2O3): 143% off on average (our mark is 50%), and 3 are too large in size; 4 of 4 have the right sign. This missed our marks. Their trends across dopants, and the solution energies, are unchecked.", "The crystals' ionisation energies in HSE06, one-shot or self-consistent, against 9 from photoemission on oxides and GaN: 7% off on average (our mark is 10%), and 3 are too large in size; the changes between them are 71% off (mark 50%), and 24 of 27 go the right way. This missed our marks.", "A search with twice the effort, from another seed, found a lower form, by over 0.05 eV a cell, in 3 of 35 of the dopants' depths that keep their phase. The largest gain was 1.05 eV a cell, or 70% of their mean solution energy.", "In PBEsol, Quantum ESPRESSO's energies for each area differ from VASP's by 1.1% on average, in 82 of our bare films.", "On average over the 306 of our bare Hf0.5Zr0.5O2 films that had both, one-shot HSE06 differs from self-consistent HSE06 by 0.2% in the energy for each area, +0.05 eV (+0.6%) in the ionisation energy and +0.13 eV (+2.4%) in the gap.", "A dopant's own empty level may be further off. One-shot gaps are wider than self-consistent ones by 10% in TiO2, 32% in CeO2, and within 5% of them in our other compounds that had both.", "A doped film often has several nearly tied forms, and which is lowest can change the vacuum's step by 1 eV, or as much as its whole size."], "thickness_at_the_crystal's_density_nm": 1.89, "segregation_energy_eV_per_Zn": {"about": "The film's energy with the dopants there, over that with them in its middle.", "in the top layer": {"r²SCAN+rVV10": -1.922, "r²SCAN": -1.782, "PBEsol": -1.736, "LDA": -1.929, "one-shot HSE06": -1.74, "methods_agree_on_the_sign": "yes"}, "in the second layer": {"r²SCAN+rVV10": -0.555, "r²SCAN": -0.424, "PBEsol": -0.392, "LDA": -0.507, "one-shot HSE06": -0.343, "methods_agree_on_the_sign": "yes"}}, "about_the_edges": "Against the vacuum beside each face. The film's own edges are its last filled and first empty levels, wherever in the film they lie.", "the_undoped_film's_own_edges_eV": {"r²SCAN+rVV10": {"top": {"ionisation_energy": 6.82, "electron_affinity": 2.87}, "bottom": {"ionisation_energy": 6.84, "electron_affinity": 2.89}, "gap": 3.95}, "one-shot HSE06": {"top": {"ionisation_energy": 7.57, "electron_affinity": 2.43}, "bottom": {"ionisation_energy": 7.59, "electron_affinity": 2.44}, "gap": 5.15}}, "about_the_sites": "Coordinations are Hoppe's effective ones, with their weighted bond lengths, and charges are Bader's. A vacancy's place is the undoped film's O site that is left over when the others are paired with the doped film's anions. Those often move so that two or more sites share the vacancy, and another of them, a few Å away, could then as well have been given.", "with_the_dopants": {"in the top layer": {"search": "PET-MAD relaxed 575 starts, of which 0 left the phase, and r²SCAN+rVV10 relaxed 1. Of PET-MAD's starts, 3 came from the forms that like dopants or hosts take.", "r²SCAN+rVV10_change_in_the_bonds_far_from_them_A": 0.01, "that_change_in_each_layer_from_the_top_A": [0.49, 0.1, 0.04, 0.02, 0.01, 0.01], "solution_energy_eV_per_Zn": {"r²SCAN+rVV10": 0.357, "r²SCAN": 0.361, "PBEsol": 0.365, "LDA": 0.399, "one-shot HSE06": 0.308, "methods_agree_on_the_sign": "yes"}, "change_from_the_undoped_film_in_the_top's_vacuum_over_the_bottom's_eV": {"r²SCAN+rVV10": 0.11, "r²SCAN": 0.11, "PBEsol": 0.1, "LDA": 0.09}, "the_film's_own_edges_eV": {"r²SCAN+rVV10": {"top": {"ionisation_energy": 6.92, "electron_affinity": 2.97}, "bottom": {"ionisation_energy": 6.83, "electron_affinity": 2.88}, "gap": 3.95}, "one-shot HSE06": {"top": {"ionisation_energy": 7.67, "electron_affinity": 2.52}, "bottom": {"ionisation_energy": 7.58, "electron_affinity": 2.43}, "gap": 5.15}}, "r²SCAN+rVV10_sites": [{"what": "Zn", "depth_under_the_top_layer_A": 0.01, "coordination": 3.5, "bond_A": 1.987, "bader_charge_e": 1.33}, {"what": "O vacancy", "depth_under_the_top_layer_A": -1.34, "distances_to_those_before_A": [2.4]}]}, "in the second layer": {"search": "PET-MAD relaxed 682 starts, of which 0 left the phase, and r²SCAN+rVV10 relaxed 5. Of PET-MAD's starts, 8 came from the forms that like dopants or hosts take. The others ended +0.08, +0.33, +0.45 and +0.62 eV from this one.", "r²SCAN+rVV10_change_in_the_bonds_far_from_them_A": 0.06, "that_change_in_each_layer_from_the_top_A": [0.86, 0.5, 0.2, 0.09, 0.05, 0.03], "solution_energy_eV_per_Zn": {"r²SCAN+rVV10": 1.724, "r²SCAN": 1.718, "PBEsol": 1.709, "LDA": 1.821, "one-shot HSE06": 1.704, "methods_agree_on_the_sign": "yes"}, "change_from_the_undoped_film_in_the_top's_vacuum_over_the_bottom's_eV": {"r²SCAN+rVV10": -0.06, "r²SCAN": -0.06, "PBEsol": -0.04, "LDA": -0.04}, "the_film's_own_edges_eV": {"r²SCAN+rVV10": {"top": {"ionisation_energy": 6.74, "electron_affinity": 2.72}, "bottom": {"ionisation_energy": 6.82, "electron_affinity": 2.79}, "gap": 4.02}, "one-shot HSE06": {"top": {"ionisation_energy": 7.5, "electron_affinity": 2.25}, "bottom": {"ionisation_energy": 7.57, "electron_affinity": 2.32}, "gap": 5.25}}, "r²SCAN+rVV10_sites": [{"what": "Zn", "depth_under_the_top_layer_A": 3.31, "coordination": 5.2, "bond_A": 2.098, "bader_charge_e": 1.38}, {"what": "O vacancy", "depth_under_the_top_layer_A": 1.71, "distances_to_those_before_A": [2.16]}]}, "in the middle": {"search": "PET-MAD relaxed 578 starts, of which 2 left the phase, and r²SCAN+rVV10 relaxed 5. Of PET-MAD's starts, 6 came from the forms that like dopants or hosts take. The others ended +0.01, +0.04, +0.05 and +0.05 eV from this one.", "r²SCAN+rVV10_change_in_the_bonds_far_from_them_A": 0.05, "that_change_in_each_layer_from_the_top_A": [0.03, 0.03, 0.07, 0.33, 0.26, 0.09], "solution_energy_eV_per_Zn": {"r²SCAN+rVV10": 2.278, "r²SCAN": 2.143, "PBEsol": 2.101, "LDA": 2.328, "one-shot HSE06": 2.048, "methods_agree_on_the_sign": "yes"}, "change_from_the_undoped_film_in_the_top's_vacuum_over_the_bottom's_eV": {"r²SCAN+rVV10": 0.51, "r²SCAN": 0.5, "PBEsol": 0.46, "LDA": 0.46}, "the_film's_own_edges_eV": {"r²SCAN+rVV10": {"top": {"ionisation_energy": 6.88, "electron_affinity": 3.13}, "bottom": {"ionisation_energy": 6.38, "electron_affinity": 2.64}, "gap": 3.74}, "one-shot HSE06": {"top": {"ionisation_energy": 7.63, "electron_affinity": 2.69}, "bottom": {"ionisation_energy": 7.13, "electron_affinity": 2.19}, "gap": 4.94}}, "r²SCAN+rVV10_sites": [{"what": "Zn", "depth_under_the_top_layer_A": 9.63, "coordination": 4.6, "bond_A": 2.077, "bader_charge_e": 1.36}, {"what": "O vacancy", "depth_under_the_top_layer_A": 10.72, "distances_to_those_before_A": [2.27]}]}}, "r²SCAN+rVV10_structure_with_the_dopants_in_the_top_layer": {"cell_A": [[6.726, 0.0, 0.0], [3.239, 6.537, 0.0], [0.0, 0.0, 31.8]], "fractional_positions": {"O": "0.3976 0.4476 0.7806; 0.8163 0.9952 0.7791; 0.0894 0.1582 0.7662; 0.8179 0.5368 0.7642; 0.4844 0.1593 0.7289; 0.0507 0.6902 0.7251; 0.4386 0.7908 0.7184; 0.7786 0.2477 0.6957; 0.1434 0.3548 0.6831; 0.7110 0.8731 0.6749; 0.3908 0.5183 0.6582; 0.1173 0.8999 0.6534; 0.7919 0.5464 0.6338; 0.3532 0.0686 0.6290; 0.7221 0.1761 0.6167; 0.0868 0.6052 0.5939; 0.4494 0.7235 0.5835; 0.0078 0.2470 0.5772; 0.6926 0.8920 0.5612; 0.4172 0.2690 0.5504; 0.0944 0.9185 0.5348; 0.6578 0.4394 0.5290; 0.0138 0.5579 0.5167; 0.3936 0.9682 0.4956; 0.7536 0.0914 0.4841; 0.3106 0.6163 0.4775; 0.9961 0.2611 0.4625; 0.7196 0.6364 0.4496; 0.3980 0.2867 0.4359; 0.9605 0.8084 0.4296; 0.3162 0.9298 0.4174; 0.6961 0.3359 0.3961; 0.0602 0.4575 0.3850; 0.6131 0.9860 0.3781; 0.3029 0.6279 0.3641; 0.0240 0.0061 0.3504; 0.7059 0.6553 0.3366; 0.2642 0.1788 0.3298; 0.6205 0.2890 0.3175; 0.0107 0.6993 0.2976; 0.3645 0.8322 0.2868; 0.9163 0.3583 0.2806; 0.5976 0.9991 0.2565; 0.3297 0.3605 0.2469; 0.0220 0.0326 0.2367; 0.5628 0.5417 0.2334; 0.9382 0.6710 0.2194", "Zr": "0.7149 0.2888 0.7592; 0.7102 0.8320 0.7416; 0.0360 0.6579 0.6568; 0.9897 0.2102 0.6448; 0.3364 0.0295 0.5587; 0.2947 0.5809 0.5449; 0.6394 0.3986 0.4592; 0.5968 0.9485 0.4457; 0.9432 0.7685 0.3601; 0.8998 0.3207 0.3469; 0.2410 0.1359 0.2643; 0.1923 0.6865 0.2466", "Hf": "0.1724 0.3833 0.7502; 0.5081 0.2113 0.6657; 0.4684 0.7607 0.6545; 0.8090 0.5833 0.5668; 0.7704 0.1321 0.5532; 0.1144 0.9517 0.4672; 0.0724 0.5019 0.4541; 0.4173 0.3194 0.3688; 0.3808 0.8652 0.3540; 0.7286 0.6857 0.2650; 0.6813 0.2441 0.2560", "Zn": "0.1602 0.8812 0.7498"}}, "run_times": ["a crystal's r²SCAN+rVV10 relaxation in VASP, with steps from PET-MAD, 2 runs (12 atoms): 255 to 473 s each on 16 vCPUs (AMD EPYC).", "a search of the faces with the learned potential PET-MAD, 2 runs (72 atoms): 281 to 416 s each on 16 vCPUs (AMD EPYC, Intel Xeon).", "a film's r²SCAN+rVV10 relaxation in VASP, with steps from PET-MAD, 13 runs (71 to 72 atoms): 932 to 2,681 s each on 16 vCPUs (AMD EPYC, Intel Xeon).", "a search of the dopants' sites with the learned potential PET-MAD, 12 runs (71 atoms): 180 to 626 s each on 32 vCPUs (AMD EPYC, Intel Xeon).", "a search of the dopants' sites with the learned potential PET-MAD, 3 runs (71 atoms): 58 to 147 s each on 8 vCPUs (AMD EPYC, Intel Xeon).", "a film's single points in VASP, in r²SCAN+rVV10, r²SCAN, PBEsol and the LDA, with Bader's charges by critic2, 4 runs (71 to 72 atoms): 1,324 to 1,991 s each on 16 vCPUs (AMD EPYC, Intel Xeon).", "a film's one-shot HSE06 single point in VASP, after one in r²SCAN+rVV10, 4 runs (71 to 72 atoms): 952 to 1,779 s each on 32 vCPUs (AMD EPYC).", "a crystal's single points in VASP, in r²SCAN+rVV10, r²SCAN, PBEsol and the LDA, with Bader's charges by critic2, 2 runs (4 to 12 atoms): 147 to 233 s each on 8 vCPUs (AMD EPYC).", "a crystal's one-shot HSE06 single point in VASP, after one in r²SCAN+rVV10, 3 runs (4 to 12 atoms): 64 to 269 s each on 8 vCPUs (AMD EPYC).", "a crystal's r²SCAN+rVV10 relaxation in VASP, with steps from PET-MAD (4 atoms): 177 s on 8 vCPUs (AMD EPYC).", "a crystal's single points in VASP, in r²SCAN+rVV10, r²SCAN, PBEsol and the LDA, with Bader's charges by critic2 (12 atoms): 176 s on 16 vCPUs (AMD EPYC)."]}